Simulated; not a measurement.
{"material": "amorphous SiO₂/largely crystalline HfO₂ with an oxide layer of 75% Sn and 25% Sc", "family": "dipole layers between amorphous silica and largely crystalline hafnia", "design": {"dopant": "Sc", "codopant": "Sn", "share": 75}, "added_cations_1e14_per_cm2": {"Sc": 1.81, "Sn": 5.44}, "method": "Learned potentials made this structure. NEP89 quenched the two films, and PET-MAD relaxed them, and then, with every mass set to 25 u, melted the middle of the stack at 5000 K, held it at 3200 K for 4.5 ps, cooled it to 1400 K in 9 ps and then to 100 K, and relaxed it. r²SCAN at 500 eV (PAW, Γ point, dipole correction) then relaxed it for up to 12 steps, towards 0.12 eV/Å. Atoms tagged 0 stayed where the potentials put them, and those tagged 2 moved as one body. The undoped stacks' and crystalline oxides' values were calculated beforehand in the DFT code, with the same PAW files. A threshold shift is the vacuum step of a blank, which is the same stack with a layer of HfO₂, less this stack's.", "check_against_measurements": "This method missed its check: for six elements, differences between mean shifts were 0.32 V off, where 0.25 was allowed and predicting no change gives 0.44. That supports a large change's direction, and not its size. The other quantities are unchecked. Measured with Sc alone, in other stacks: −0.05 V for a whole film of its oxide, with fixed charge taken out (Adachi et al., ECS Transactions 11(4), 157, 2007). No measured shift was compared for Sn.", "limits": "There is no silicon channel, gate metal or fixed charge, and the layer was put at the interface by hand. The potentials have no explicit long-range electrostatics. PET-MAD's energies favour large dipoles more than r²SCAN's do, so it probably exaggerates differences between layers. The slab's free faces can set its gap. The melt's height is fixed by an assumed volume for each oxide, which the added thickness mostly repeats.", "note": "This is one small glass. Its step scatters from glass to glass by 0.6 to 1.2 V, depending on the layer, so only the mean of many is a prediction. A state's shares are as the DFT code divides it among the atoms, and another division would give other shares.", "zero_of_the_shifts": "The blank only adds HfO₂ to HfO₂, which should shift nothing, yet its vacuum step lies 0.26 ± 0.05 V from that of the stack with no layer, for an unknown cause. So the zero of these shifts is unsure by about that much, and those from the blank were mostly more negative than the measured ones. This layer's mean shift is negative from the blank and positive from the stack with no layer, so the calculation doesn't show which way it moves a threshold.", "threshold_shift_of_all_cells_V": {"mean": -0.063, "standard_error": 0.071, "cells": 120, "mean_from_the_stack_with_no_layer": 0.221}, "r2SCAN": {"vacuum_step_hafnia_less_silica_eV": -0.378, "slab_gap_eV": 2.818, "highest_filled_state_shares": {"O": 0.95, "Si": 0.0, "Hf": 0.05, "Sn": 0.01, "Sc": 0.0}, "lowest_empty_state_shares": {"O": 0.59, "Si": 0.01, "Hf": 0.08, "Sn": 0.29, "Sc": 0.03}, "threshold_shift_V": -1.444, "largest_force_left_eV_per_angstrom": 0.095, "dopants": {"Sc": {"effective_coordination_number": 4.2, "oxygen_bond_angstrom": 2.022, "share_of_its_oxygens_on_Si": 0.5, "share_of_its_oxygens_on_Hf": 0.25}, "Sn": {"effective_coordination_number": 5.13, "oxygen_bond_angstrom": 2.052, "share_of_its_oxygens_on_Si": 0.2, "share_of_its_oxygens_on_Hf": 0.68}}, "Si_O_Si_bridges": 41, "oxygens_on_one_Si": 13, "O_O_bonds": 0}, "structure_from_the_learned_potentials": {"cell_angstrom": [10.5, 10.5, 29.0], "elements": "O O Si O O O O O O Si Si Si Si O O Si O Si O O O Si Si O O Si O O Si O O O O Si O Si Si O O Si O O O O O O O O Si O O O Si O O O O Si Si Si Si O Si Si O O O O O Si O O Hf O O Hf O Hf Hf O O O Hf Hf O O Hf O Hf O Hf O O O Hf O Hf O O O O O Hf O O O O O O O O O O O O O O O O Hf O O Hf Hf O O O Hf O O Hf Hf O O O Hf O O Hf Hf O Hf Hf Hf Sn O O O O O O O O O Sn O O O Sn O Sc Sn Sn Sn O O Sc", "tags": "11001001010010001110111011101010100111100110100101100101011000010011101021212121212121112222221211111221222211121111211111121122221122221221212211111111111111111111111", "positions_angstrom": [[1.53, 6.887, 14.325], [4.461, 8.756, 9.842], [0.344, 5.976, 6.17], [9.718, 9.804, 5.358], [4.429, 2.51, 10.442], [4.152, 6.838, 7.856], [7.251, 0.693, 5.242], [6.149, 4.827, 13.765], [0.529, 8.757, 7.477], [8.558, 9.682, 10.688], [0.458, 9.596, 8.849], [3.5, 6.407, 6.43], [1.404, 5.854, 15.595], [6.832, 5.11, 6.72], [0.654, 3.058, 7.901], [5.507, 4.121, 6.588], [6.985, 9.844, 9.82], [7.502, 5.728, 13.357], [7.93, 5.614, 9.107], [6.113, 8.684, 7.862], [1.375, 2.309, 10.472], [5.575, 3.33, 9.669], [7.007, 5.823, 10.418], [4.323, 5.068, 5.973], [2.808, 2.436, 12.568], [2.212, 9.826, 11.472], [2.413, 8.594, 12.504], [5.189, 3.599, 8.096], [0.39, 2.132, 9.209], [5.562, 2.706, 5.716], [7.839, 5.615, 11.771], [8.28, 10.356, 7.446], [5.314, 1.809, 12.903], [6.818, 10.139, 8.129], [4.544, 0.043, 5.326], [2.696, 7.982, 13.991], [4.092, 1.743, 11.842], [8.434, 8.683, 11.878], [9.55, 9.205, 9.539], [5.759, 1.071, 5.879], [3.595, 9.379, 7.477], [5.77, 9.34, 12.177], [6.949, 2.467, 9.919], [9.48, 6.137, 7.099], [0.256, 2.636, 13.057], [8.721, 3.647, 7.45], [3.735, 7.748, 5.468], [1.61, 9.332, 10.016], [0.486, 8.895, 5.843], [9.476, 2.624, 9.841], [6.427, 7.319, 10.416], [1.92, 6.02, 6.647], [4.563, 8.34, 8.281], [8.669, 0.691, 11.156], [1.916, 9.595, 5.398], [5.766, 4.79, 10.345], [0.292, 7.362, 5.273], [5.816, 8.759, 10.726], [8.267, 2.242, 10.862], [8.717, 0.44, 5.974], [3.476, 9.358, 5.848], [0.119, 4.393, 5.691], [10.071, 3.192, 6.685], [1.331, 1.974, 12.086], [9.642, 1.796, 5.973], [0.574, 0.648, 8.473], [10.429, 9.212, 15.355], [3.567, 0.252, 11.391], [5.068, 7.632, 16.799], [8.234, 5.179, 7.587], [10.072, 8.441, 19.937], [5.866, 0.78, 7.476], [6.623, 5.877, 22.231], [8.806, 5.333, 14.213], [4.874, 6.99, 21.94], [8.668, 4.993, 16.177], [6.621, 4.504, 23.703], [4.767, 4.042, 19.616], [1.375, 3.213, 23.331], [6.77, 8.406, 19.257], [3.124, 4.504, 23.702], [8.347, 0.281, 14.144], [8.374, 8.464, 23.327], [2.857, 3.102, 16.443], [1.376, 9.719, 21.744], [0.977, 0.243, 17.797], [8.44, 4.39, 19.55], [3.105, 3.076, 20.076], [3.122, 5.877, 22.228], [3.123, 9.754, 23.703], [10.124, 0.63, 22.227], [10.124, 4.507, 23.704], [3.124, 2.063, 23.758], [6.624, 7.313, 23.756], [1.257, 9.733, 19.562], [1.375, 4.468, 21.747], [3.115, 6.688, 18.332], [5.812, 1.402, 15.782], [2.867, 9.208, 15.136], [6.705, 3.094, 19.16], [8.429, 6.035, 18.157], [8.372, 4.468, 21.748], [8.374, 3.213, 23.33], [4.185, 7.954, 19.37], [10.124, 2.065, 23.755], [3.123, 7.313, 23.753], [4.874, 1.742, 21.94], [10.124, 7.316, 23.755], [10.031, 5.691, 20.1], [10.095, 3.102, 19.824], [6.797, 5.702, 16.355], [8.372, 9.718, 21.743], [7.858, 3.11, 15.198], [10.078, 0.51, 19.896], [2.669, 1.386, 15.617], [3.09, 0.033, 20.049], [8.373, 6.993, 21.939], [3.159, 5.587, 20.102], [6.634, 5.543, 20.023], [10.161, 1.908, 18.14], [2.903, 6.148, 16.311], [6.668, 0.343, 20.095], [10.288, 7.029, 18.476], [6.623, 0.628, 22.23], [1.412, 2.912, 17.927], [4.434, 2.801, 17.866], [10.123, 9.756, 23.696], [1.375, 8.463, 23.327], [4.873, 9.715, 21.746], [1.375, 1.745, 21.94], [8.382, 9.666, 19.49], [1.461, 4.093, 19.714], [4.875, 4.466, 21.745], [6.624, 2.063, 23.756], [6.624, 9.754, 23.702], [4.874, 8.461, 23.329], [4.409, 4.004, 15.349], [8.373, 1.744, 21.939], [3.123, 0.628, 22.231], [4.985, 6.015, 15.345], [1.373, 6.993, 21.938], [4.949, 9.676, 19.681], [10.123, 5.879, 22.231], [4.875, 3.212, 23.329], [1.327, 10.48, 15.808], [1.127, 0.344, 12.171], [10.095, 1.386, 15.875], [5.122, 10.459, 17.813], [8.993, 3.567, 17.617], [10.444, 6.189, 16.358], [9.02, 8.761, 17.703], [1.353, 5.614, 18.387], [4.801, 5.435, 18.106], [4.148, 7.269, 14.054], [6.408, 6.729, 18.234], [8.107, 2.827, 12.356], [1.481, 4.254, 15.436], [1.607, 8.156, 18.34], [6.187, 1.71, 17.758], [6.906, 9.28, 15.569], [5.033, 9.544, 16.047], [9.135, 2.093, 14.009], [8.73, 10.034, 16.089], [5.914, 2.906, 14.446], [6.918, 7.148, 13.851], [8.149, 0.737, 17.8], [7.265, 9.053, 13.452]]}, "structure_after_r2SCAN": {"cell_angstrom": [10.5, 10.5, 29.0], "elements": "O O Si O O O O O O Si Si Si Si O O Si O Si O O O Si Si O O Si O O Si O O O O Si O Si Si O O Si O O O O O O O O Si O O O Si O O O O Si Si Si Si O Si Si O O O O O Si O O Hf O O Hf O Hf Hf O O O Hf Hf O O Hf O Hf O Hf O O O Hf O Hf O O O O O Hf O O O O O O O O O O O O O O O O Hf O O Hf Hf O O O Hf O O Hf Hf O O O Hf O O Hf Hf O Hf Hf Hf Sn O O O O O O O O O Sn O O O Sn O Sc Sn Sn Sn O O Sc", "tags": "11001001010010001110111011101010100111100110100101100101011000010011101021212121212121112222221211111221222211121111211111121122221122221221212211111111111111111111111", "positions_angstrom": [[1.535, 6.738, 14.06], [4.448, 8.733, 9.838], [0.344, 5.976, 6.17], [9.718, 9.804, 5.358], [4.396, 2.491, 10.354], [4.152, 6.838, 7.856], [7.251, 0.693, 5.242], [6.185, 4.703, 13.575], [0.529, 8.757, 7.477], [8.554, 9.657, 10.633], [0.458, 9.596, 8.849], [3.5, 6.407, 6.43], [1.418, 5.71, 15.338], [6.832, 5.11, 6.72], [0.654, 3.058, 7.901], [5.507, 4.121, 6.588], [6.97, 9.833, 9.815], [7.542, 5.613, 13.23], [7.918, 5.637, 9.075], [6.113, 8.684, 7.862], [1.399, 2.263, 10.439], [5.576, 3.309, 9.648], [6.993, 5.805, 10.377], [4.323, 5.068, 5.973], [2.835, 2.396, 12.518], [2.23, 9.794, 11.408], [2.454, 8.511, 12.346], [5.189, 3.599, 8.096], [0.394, 2.127, 9.198], [5.562, 2.706, 5.716], [7.904, 5.564, 11.656], [8.28, 10.356, 7.446], [5.36, 1.731, 12.725], [6.818, 10.139, 8.129], [4.544, 0.043, 5.326], [2.72, 7.828, 13.796], [4.09, 1.706, 11.744], [8.443, 8.622, 11.786], [9.541, 9.178, 9.487], [5.759, 1.071, 5.879], [3.595, 9.379, 7.477], [5.757, 9.29, 12.173], [6.949, 2.436, 9.863], [9.48, 6.137, 7.099], [0.236, 2.601, 12.946], [8.721, 3.647, 7.45], [3.735, 7.748, 5.468], [1.614, 9.308, 9.97], [0.486, 8.895, 5.843], [9.486, 2.641, 9.82], [6.402, 7.292, 10.394], [1.92, 6.02, 6.647], [4.563, 8.34, 8.281], [8.71, 0.668, 11.066], [1.916, 9.595, 5.398], [5.766, 4.758, 10.341], [0.292, 7.362, 5.273], [5.802, 8.729, 10.718], [8.267, 2.216, 10.805], [8.717, 0.44, 5.974], [3.476, 9.358, 5.848], [0.119, 4.393, 5.691], [10.071, 3.192, 6.685], [1.357, 1.936, 12.046], [9.642, 1.796, 5.973], [0.574, 0.648, 8.473], [10.415, 9.122, 15.06], [3.569, 0.223, 11.29], [5.062, 7.496, 16.548], [8.234, 5.179, 7.587], [10.106, 8.284, 19.688], [5.866, 0.78, 7.476], [6.639, 5.715, 21.946], [8.858, 5.2, 14.039], [4.891, 6.828, 21.655], [8.694, 4.877, 15.99], [6.638, 4.342, 23.418], [4.766, 3.889, 19.338], [1.392, 3.051, 23.046], [6.818, 8.267, 18.979], [3.141, 4.342, 23.417], [8.323, 0.204, 13.989], [8.391, 8.301, 23.042], [2.879, 2.94, 16.191], [1.393, 9.556, 21.459], [0.999, 0.088, 17.528], [8.463, 4.244, 19.296], [3.114, 2.922, 19.798], [3.139, 5.715, 21.943], [3.14, 9.592, 23.418], [10.14, 0.468, 21.942], [10.14, 4.344, 23.419], [3.141, 1.901, 23.473], [6.641, 7.151, 23.471], [1.276, 9.577, 19.295], [1.392, 4.306, 21.462], [3.141, 6.547, 18.054], [5.843, 1.263, 15.561], [2.874, 9.03, 14.961], [6.72, 2.961, 18.897], [8.453, 5.915, 17.921], [8.389, 4.306, 21.463], [8.391, 3.051, 23.046], [4.289, 7.749, 19.093], [10.141, 1.903, 23.47], [3.14, 7.15, 23.468], [4.891, 1.58, 21.655], [10.141, 7.154, 23.47], [10.069, 5.525, 19.824], [10.115, 2.942, 19.583], [6.818, 5.582, 16.142], [8.389, 9.556, 21.458], [7.867, 3.018, 15.078], [10.106, 0.355, 19.628], [2.688, 1.233, 15.342], [3.114, -0.148, 19.762], [8.39, 6.83, 21.654], [3.187, 5.426, 19.813], [6.641, 5.406, 19.746], [10.192, 1.765, 17.905], [2.911, 6.032, 16.035], [6.677, 0.204, 19.795], [10.325, 6.887, 18.227], [6.64, 0.465, 21.945], [1.435, 2.763, 17.66], [4.449, 2.625, 17.612], [10.14, 9.594, 23.412], [1.392, 8.301, 23.042], [4.89, 9.553, 21.461], [1.392, 1.582, 21.655], [8.414, 9.521, 19.234], [1.473, 3.949, 19.438], [4.891, 4.304, 21.46], [6.641, 1.901, 23.471], [6.641, 9.592, 23.417], [4.891, 8.299, 23.044], [4.428, 3.866, 15.118], [8.39, 1.582, 21.654], [3.14, 0.465, 21.946], [5.009, 5.877, 15.118], [1.39, 6.831, 21.653], [4.966, 9.505, 19.413], [10.14, 5.716, 21.946], [4.891, 3.05, 23.044], [1.338, 10.338, 15.549], [1.17, 0.3, 12.164], [10.132, 1.287, 15.669], [5.111, 10.3, 17.556], [9.046, 3.446, 17.398], [10.479, 6.071, 16.114], [9.088, 8.631, 17.457], [1.386, 5.466, 18.106], [4.803, 5.262, 17.793], [4.171, 7.122, 13.818], [6.396, 6.584, 17.998], [8.074, 2.762, 12.304], [1.507, 4.11, 15.184], [1.654, 8.012, 18.085], [6.201, 1.538, 17.539], [6.929, 9.142, 15.42], [5.023, 9.402, 15.806], [9.145, 1.999, 13.902], [8.752, 9.91, 15.892], [5.965, 2.792, 14.273], [6.93, 7.015, 13.736], [8.173, 0.602, 17.564], [7.294, 8.926, 13.366]]}, "run_times": ["melt and quench of 2 cells with the learned potential PET-MAD, 64 runs (167 atoms): 2,119 to 5,516 s each on 4 vCPUs (AMD EPYC, Intel Xeon).", "r²SCAN relaxation, 127 runs (167 atoms): 116 to 1,240 s each on 16 vCPUs (AMD EPYC, Intel Xeon).", "HSE06 single point, 4 runs (167 atoms): 439 to 842 s each on 16 vCPUs (AMD EPYC, Intel Xeon)."]}